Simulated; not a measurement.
{"formula": "BiBO3", "space_group": "P2_1/c", "property": "point defect", "of": {"defect": "Be on B's site"}, "method": {"name": "r²SCAN supercell at one k-point, searched from several starting structures in PBEsol, corrected for its size, and set against HSE06's band edges", "program": "VASP 6.6.1, with our DFT code for the band edges and the permittivity, and pydefect 0.10.1 for the correction", "known_error": "Twenty-four acceptors' levels were 0.26 eV from measured ones on average, and mostly too deep, and localised holes were up to 0.8 eV too deep; formation energies were 0.5 eV off for Schottky and Frenkel pairs, nearly all in halides, and a like calculation of neutral oxygen vacancies was 0.8 eV off."}, "notes": ["Charges from +1 to −1 were calculated, in a supercell of 80 atoms whose images lie 10.1 Å apart. There, at one mean-value k-point, away from Γ, VASP relaxed nine defect structures with PBEsol, and then, with r²SCAN, the best at each charge that the defect held. A relaxation stops, often at its first step in the second functional, once it is predicted to gain under 4 meV more in the first or 8 meV in the second, and that gain is counted. One that runs out of steps may have up to 50 meV left. The size correction (after Kumagai and Oba) uses a static permittivity of 12 to 24 by axis.", "Only the nearest neighbours are listed, so longer bonds may be left out. In such a compound of Bi, HSE06's gap may be too wide as well as too narrow, and the levels' depths err with it. The edges' error also passes into the formation energies of charged states, and of those with a shallow or localised carrier.", "The remaining notes are on the crystal's structure and ground state.", "With spin–orbit coupling a gap in r²SCAN is usually too narrow, so it needn't be nearer the real one than the gap without."], "caution": "Some of these results are doubtful; see the notes after them.", "structure": {"cell": {"a": 6.616, "b": 5.052, "c": 8.321, "beta": 109.25}, "sites": [["Bi", "4e", 0.2414, 0.2395, 0.1237], ["B", "4e", 0.2895, 0.7472, 0.8878], ["O", "4e", 0.1651, 0.6229, 0.4663], ["O", "4e", 0.2614, 0.0223, 0.363], ["O", "4e", 0.4296, 0.615, 0.3281]], "relaxed_in": "r²SCAN", "starting_structure": "a measured one from the Crystallography Open Database"}, "values": {"host_band_gap_eV": 4.43, "stable_charges": [0, -1], "further_charges_may_be_stable": true, "transition_levels": [{"charges": "0/-1", "above_valence_band_eV": 0.39, "below_conduction_band_eV": 4.04, "kind": "hole localised at the defect"}], "formation_energy_with_fermi_level_at_valence_band_top_eV": {"+1": 2.79, "0": 1.99, "-1": 2.38}, "formation_energy_with_fermi_level_in_mid_gap_eV": 0.16, "growth_for_these_energies": {"favours_the_defect": "most", "chemical_potentials_from_elements_at_0_K_eV": {"Be": -4.86, "B": -4.97}, "in_equilibrium_with": ["O₂ gas at 1000 K and 1 bar", "solid Bi₄O₃(BO₃)₂ from the Materials Project", "solid Bi₃B₅O₁₂ from the Materials Project", "solid BeO from the Materials Project"]}, "unpaired_electrons": {"0": 1, "-1": 0}, "capture_of_a_carrier": {"charge_before": 0, "captures": "electron", "zero_phonon_line_eV": 4.04, "relaxation_energy_eV": 1.31, "mean_phonon_energy_meV": 57, "huang_rhys_factor": 23.0, "classical_barrier_to_nonradiative_capture_eV": 1.43, "emission_peak_if_radiative_eV": 2.73, "emission_width_at_300_K_eV": 0.72}}, "ground_state": {"method": "r²SCAN", "program": "our DFT code", "energy_above_hull_meV_per_atom": 0, "magnetic_order": "none"}, "notes_on_the_results": {"notes": ["Aligned by the mean electrostatic potential, HSE06's valence-band top lies 0.51 eV below r²SCAN's, and its conduction-band bottom 0.25 eV above r²SCAN's, whose gap is 3.67 eV with the supercell's settings. These values leave out spin–orbit coupling, which narrows the ground state's gap by 0.46 eV. Unless it is said below, a deep level stays put while those edges move, so its depth changes by that edge's shift.", "At the level (0/−1) the hole is localised on a single O (one with 1 Be and 2 Bi neighbours). Its energy is taken from the orbital that it empties, in the distorted cell with that orbital filled, since r²SCAN would spread it out, and moves with the valence-band top from r²SCAN to HSE06. It isn't known whether the defect can turn positive, since no starting structure put a second hole into the first one's distortion.", "At a charge of −1, it has 3 O at 1.53 Å, where B had 3 O at 1.38 Å. At a charge of 0 the defect has the localised hole. 77% of its orbital is on one O, with 7% on another O nearby. The first O's bond to Be, of 1.53 Å, lengthens by 0.03 Å, and its 2 bonds to Bi, of 2.11 to 2.39 Å, lengthen by between 0.14 and 0.34 Å. The O moves 0.18 Å relative to those neighbours.", "At a charge of +1 it or the atoms near it can rearrange, but the best such structure that was found misses being stable by 0.80 eV where it comes nearest: it has 3 O at 1.43 to 1.54 Å, where B had 3 O at 1.38 Å, and lies 0.4 Å off the site, and one O atom has moved 0.8 Å off its site, and two O have formed a bond of 1.56 Å.", "At a charge of 0 the defect can capture an electron from the conduction-band bottom, which frees 4.04 eV. The atoms then move, by 5.3 amu^½ Å in mass-weighted distance, and give 1.31 eV to phonons, so the emission peaks at 2.73 eV. Of that relaxation, 0.36 eV is the correction for the cell's size, mostly for the ions' polarisation beyond it. The motion and its forces are only those within the cell. By the forces that set off that motion, the phonons' mean energy is 57 meV, and so the Huang–Rhys factor is 23. That makes the band 0.64 eV wide at half its height in the cold, and 0.72 eV at 300 K. The two states' parabolas cross 1.4 eV up, which is the classical barrier to capture without light. Any error in HSE06's gap passes into these energies. Stiff modes rule the phonons' mean energy, so the Huang–Rhys factor is a lower bound. The electron is taken from its band's edge, though by this method it first traps itself in this crystal, by 0.75 eV, which would lower the zero-phonon line by as much. In our tests in GaN, this method's emission peaks were 0.15 to 0.9 eV too low.", "Whether the perfect crystal traps a hole as deeply isn't known.", "O₂ is taken as no richer than at 1000 K and 1 bar, and all else is at 0 K. With the Fermi level less than 2.05 eV below the conduction-band bottom its energy is below zero, so it would form until it had pushed the Fermi level back.", "The remaining notes are on the crystal's structure and ground state.", "Without spin–orbit coupling, a wide gap in r²SCAN of an oxide of Bi is typically within about 10% of the measured edge of absorption."]}, "run_times": {"this_property": ["Our DFT code, r²SCAN single point, 2 runs (20 atoms): 7 s (36 k-points) and 19 s (150 k-points) on 4 vCPUs.", "Our DFT code, HSE06 single point with band energies (20 atoms, 24 k-points, bands at 3 k-points): 1.8 min on 16 vCPUs (Intel Xeon).", "Our DFT code, r²SCAN single point with band energies (20 atoms, 72 k-points, bands at 4 k-points): 21 s on 4 vCPUs (AMD EPYC).", "Our DFT code, r²SCAN DFPT Γ-point phonons, permittivity and Born charges with their ground state (20 atoms, 36 k-points, further k-points of its own for the field's response): 41 s on 16 vCPUs (AMD EPYC).", "pydefect, finite-size charge corrections, 15 runs: 1 to 4 s each on 4 vCPUs (AMD EPYC), summing to 34 s.", "Its runs, timed or not, include those on the perfect crystal, and any on an element, but not those behind its hull of competing phases."]}}